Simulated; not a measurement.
{"formula": "K2Li2NpO4", "space_group": "C2/m", "property": "magnetic ground state among collinear orders", "method": {"name": "r²SCAN+U (U = 1 eV on Np)", "program": "dft", "known_error": "Our tests don't give its error for the magnetic order of a compound of Np or Pu, and it can choose the wrong order, or give one to a crystal that really has none."}, "notes": ["The moments are spins alone, and a site's is that within a sphere whose radius is about 0.4 of its atom's shortest bond.", "The values with spin–orbit coupling rest on a further run, with no atom moved and the spins started along c. All the others leave it out. A small change in an actinide's spin doesn't show that the coupling matters little.", "The moments on neptunium are the spins alone, without the orbital moment, which opposes the spin and is usually as large or larger. The real moments on neptunium, and their order, may be quite different, or they may vanish.", "With spin–orbit coupling a gap in r²SCAN+U is usually too narrow, so it needn't be nearer the real one than the gap without."], "caution": "Some of these results are doubtful; see the notes after them.", "structure": {"cell": {"a": 12.417, "b": 3.49, "c": 6.46, "beta": 112.38}, "sites": [["K", "4i", 0.1399, 0, 0.5694], ["Li", "4i", 0.3165, 0, 0.0202], ["Np", "2a", 0, 0, 0], ["O", "4i", 0.1941, 0, 0.1359], ["O", "4i", 0.4828, 0, 0.2153]], "relaxed_in": "r²SCAN+U (U = 1 eV on Np)", "starting_structure": "a calculated one from the Alexandria database"}, "values": {"magnetic_order": "ferromagnetic", "kind_of_order_is_decided_in_this_method": false, "net_moment_μB_per_formula_unit": 3.0, "magnetisation_T": 0.27, "site_moments_μB": {"Np": 2.61}, "with_spin_orbit": {"sizes_of_spin_moments_μB": {"Np": 2.47}, "net_spin_moment_μB_per_formula_unit": 2.86}, "without_it_on_the_same_k_points": {"sizes_of_spin_moments_μB": {"Np": 2.61}, "net_spin_moment_μB_per_formula_unit": 3.0}, "list_of_orders": [{"order": "spins opposed in none of the Np–Np pairs at 3.49 Å and 1/6 at 6.45 Å", "energy_meV_per_magnetic_atom": 0.0}, {"order": "spins opposed in none of the Np–Np pairs at 3.49 Å and 1/3 at 6.45 Å", "energy_meV_per_magnetic_atom": 0.0}, {"order": "parallel spins", "energy_meV_per_magnetic_atom": 0}, {"order": "spins opposed in none of the Np–Np pairs at 3.49 Å and half at 6.45 Å", "energy_meV_per_magnetic_atom": 0.0}, {"order": "spins opposed in all of the Np–Np pairs at 3.49 Å and 2/3 at 6.45 Å", "energy_meV_per_magnetic_atom": 2.0}]}, "ground_state": {"method": "r²SCAN+U", "program": "dft", "energy_above_hull_meV_per_atom": 27}, "notes_on_the_results": {"notes": ["By their coarse meshes of k-points, the list's energies can be several meV off.", "The magnetic order is undecided, since the lowest states are too close to rank with confidence. One of them has opposed spins and no net moment, and the values are for another.", "This is the lowest state found from 11 collinear starts. The list's distances and energies, per Np, are from rougher runs with fewer k-points, on the structure relaxed from parallel spins. With the full k-points, and relaxed only where that promised a gain, the best other state lies within 0.1 meV per Np of it. In the rougher runs, an opposed order at +2.0 meV per Np has a gap in r²SCAN+U that is 0.24 eV wider than parallel spins'. The list leaves out further states, from 0.0 up.", "The electrons with a U may settle in several states, and this is the lowest that a search found in this cell. A run that starts from free atoms' orbitals, with high parallel spins, ends instead in another insulating state. That lies 12 meV per atom above the lowest state that a search of the orbitals finds, with both on a starting guess that a learned potential had relaxed and DFT hadn't."]}}